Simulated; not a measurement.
{"formula": "CaV3O5", "space_group": "P2_1/m", "property": "Bader charges", "method": {"name": "r²SCAN+U (U = 1 eV on V), with Bader's analysis of the density", "program": "our DFT code", "known_error": "In our tests on over 100 crystals, our DFT code's and VASP's mean charges of an element differed by 0.01 e in the median, and by about 0.3 e at most, in perchlorates, where our DFT code's match a calculation with all the electrons."}, "notes": ["Sites are numbered by element in the order of the structure's list, and are given only where an element's atoms differ by 0.05 e or more.", "A Bader charge is not an oxidation state: in a salt it's usually smaller, and in an alloy it also counts how the atoms share the space.", "Our own script averages the atoms' charges, and gives any maximum of the density on a bond between two like atoms of a non-metal or metalloid to those atoms.", "The remaining notes are on the crystal's structure and ground state.", "In our tests on oxides, the gap in r²SCAN with a U missed measured ones by 0.5 eV on average, and was about as often too wide as too narrow.", "r²SCAN+U can choose the wrong magnetic order, or give one to a crystal that really has none.", "With a U, an order of the d orbitals can distort a crystal far more than it really does."], "structure": {"cell": {"a": 3.021, "b": 12.601, "c": 5.171, "beta": 105.33}, "sites": [["Ca", "2e", 0.4722, 0.25, 0.9639], ["V", "2a", 0, 0, 0], ["V", "4f", 0.2716, 0.6089, 0.539], ["O", "2e", 0.8116, 0.25, 0.619], ["O", "4f", 0.0904, 0.1408, 0.2037], ["O", "4f", 0.3643, 0.0485, 0.7135]], "relaxed_in": "r²SCAN+U (U = 1 eV on V)", "starting_structure": "a calculated one from the Open Quantum Materials Database"}, "values": {"mean_charges_e": {"Ca": 1.56, "V": 1.78, "O": -1.38}, "charges_of_unlike_sites_e": {"V1": 1.58, "V2": 1.87, "O1": -1.31, "O2": -1.36, "O3": -1.42}, "mean_basin_volumes_Å3": {"Ca": 10.7, "V": 8.4, "O": 11.8}}, "ground_state": {"method": "r²SCAN+U", "program": "our DFT code", "energy_above_hull_meV_per_atom": 16, "magnetic_order": "antiferromagnetic"}, "notes_on_the_results": {"notes": ["The remaining notes are on the crystal's structure and ground state.", "The crystal's relaxation began in space group Cmcm with 18 atoms in the primitive cell, and didn't keep that symmetry."]}, "run_times": {"this_property": ["Our DFT code, r²SCAN+U single point with Bader charges (36 atoms, 96 k-points, spin-polarised): 88 s on 16 vCPUs (AMD EPYC)."]}}